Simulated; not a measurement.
{"formula": "LaPd3Au9", "space_group": "C2/m", "property": "electric field gradients and quadrupole couplings", "method": {"name": "r²SCAN", "program": "our DFT code", "known_error": "These runs use's own PAW data, which differ from the ground state's."}, "notes": ["The gradients are for atoms at rest. Vzz is the tensor's principal value of largest size. A coupling is the size of eQVzz/h, for the isotope's tabulated quadrupole moment Q (Stone, IAEA, INDC(NDS)-0833, 2021). A site's number counts its element's sites in the structure's order.", "Spin–orbit coupling is left out, which can move the gradients at and beside Au. In our tests it moved some heavy elements' by next to nothing, and Bi's in Bi₂Se₃ by over half."], "caution": "Some of these results are doubtful; see the notes after them.", "structure": {"cell": {"a": 5.658, "b": 13.028, "c": 7.104, "beta": 112.37}, "sites": [["La", "2a", 0, 0, 0], ["Pd", "2c", 0, 0, 0.5], ["Pd", "4e", 0.25, 0.25, 0], ["Au", "2d", 0, 0.5, 0.5], ["Au", "8j", 0.1087, 0.3909, 0.2155], ["Au", "8j", 0.1556, 0.1729, 0.3389]], "relaxed_in": "r²SCAN", "starting_structure": "a calculated one from the Alexandria database"}, "values": {"sites": {"La": {"Vzz_1e21_V_per_m2": 3.61, "asymmetry": 0.46, "isotope": "139La", "quadrupole_coupling_size_MHz": 18.0, "highest_NQR_line_MHz": 3.76}, "Pd1": {"Vzz_1e21_V_per_m2": 5.38, "asymmetry": 0.78, "isotope": "105Pd", "quadrupole_coupling_size_MHz": 85.8, "highest_NQR_line_MHz": 23.5}, "Pd2": {"Vzz_1e21_V_per_m2": -6.05, "asymmetry": 0.84, "isotope": "105Pd", "quadrupole_coupling_size_MHz": 96.6, "highest_NQR_line_MHz": 26.2}, "Au1": {"Vzz_1e21_V_per_m2": -19.3, "asymmetry": 0.62, "Vzz_axis": "at 41° to its shortest bond (to Au)", "isotope": "197Au", "quadrupole_coupling_size_MHz": 255, "highest_NQR_line_MHz": 136}, "Au2": {"Vzz_1e21_V_per_m2": -23.2, "asymmetry": 0.17, "Vzz_axis": "at 32° to its shortest bond (to Pd)", "isotope": "197Au", "quadrupole_coupling_size_MHz": 307, "highest_NQR_line_MHz": 154}, "Au3": {"Vzz_1e21_V_per_m2": 17.0, "asymmetry": 0.89, "Vzz_axis": "towards a neighbouring Au", "isotope": "197Au", "quadrupole_coupling_size_MHz": 225, "highest_NQR_line_MHz": 126}}}, "ground_state": {"method": "r²SCAN", "program": "our DFT code", "energy_above_hull_meV_per_atom": 19, "magnetic_order": "none"}, "notes_on_the_results": {"notes": ["By Löwdin's projections in our DFT code, Au1's d orbitals hold 9.72 electrons, and dxy + dx²−y² − (dxz + dyz)/2 − dz² is +0.02, with z along the axis of Vzz; Au2's d orbitals hold 9.73 electrons, and dxy + dx²−y² − (dxz + dyz)/2 − dz² is +0.03, with z along the axis of Vzz; Au3's d orbitals hold 9.75 electrons, and dxy + dx²−y² − (dxz + dyz)/2 − dz² is +0.03, with z along the axis of Vzz. These counts move charge from anions to cations, so they compare only between sites with like neighbours, and to about 0.03 electron. A positive imbalance makes Vzz more positive, but uneven p orbitals, which aren't counted, often outweigh it.", "The gradient at Pd1 and Pd2 is what is left of large parts that cancel. In our repeats of gradients over 0.3 × 10²¹ V/m² that passed our other checks, our DFT code's and VASP's sizes differed by over a quarter at 3 of 36 sites of Pd.", "The gradient at Au1, Au2 and Au3 is less sure than the known error says. Those of linear gold(I) were 11 to 38% too small, and those of square-planar gold(III) up to 1.9 mm/s off, most of all where the measured one is near zero.", "At La, Pd1 and Pd2, a coarser mesh of k-points may change the gradient by up to a quarter, or by 0.04 × 10²¹ V/m² where it is small.", "Where the asymmetry is near 1, Vzz's sign and axis say little."]}, "run_times": {"this_property": ["Our DFT code, r²SCAN single point with electric field gradients (13 atoms, 864 k-points): 2.0 min on 16 vCPUs (Intel Xeon).", "Our DFT code, r²SCAN single point with electric field gradients on a coarser k-mesh as a check (13 atoms, 420 k-points): 95 s on 4 vCPUs (Intel Xeon).", "Our DFT code, r²SCAN single point (13 atoms, 420 k-points): 45 s on 16 vCPUs (Intel Xeon).", "Together these used 50 vCPU-minutes."]}}